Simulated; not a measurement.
{"formula": "GeSi", "space_group": "F-43m", "property": "a dopant's or impurity's charge states, levels and formation energy", "of": {"defect": "V on Ge's site"}, "series": ["Guests on Ge's site in GeSi (F-43m)", "V on Ge's site in different crystals"], "results": {"r²SCAN": {"method": {"name": "r²SCAN supercell at one k-point, searched from several starting structures in PBEsol, corrected for its size, and set against HSE06's band edges, with the energies of the states that are stable or nearly so from a larger supercell of 128 atoms", "program": "VASP 6.6.1 for the supercells and the alignment of the band edges, and our DFT code for the host's permittivities, gap in HSE06 and competing phases, with our own scripts for the search, the relaxations and the size correction", "known_error": "As it's run here, against 45 measured levels of 3d metals on a site (19 in Si or Ge), this method was 0.21 eV off on average, or 17% of the gap (101% at worst), and mostly too high, where guessing mid-gap is 24% off. Any that it didn't find in the gap (8) count as at its edge. That missed our pass mark, since it often mistook the change from one guest to another. As it's run here, 30 levels of 3d metals were 0.19 eV from measured ones on average, or 22% of their mean depth, and mostly too high. Any that it didn't find in the gap (1) count as at its edge. The tests of the method as it's run here weren't blind: the calculation, and our rules for which values count, were refined after results on those cases had been seen, though nothing was fitted to them. With earlier builds and no larger supercell, a blind test passed our mark on 28 levels of Ti to Cu, nearly all in tetrahedral semiconductors, whose depths were 0.18 eV from measured ones on average (21% of the mean depth), though both in gaps of over 3.5 eV were 0.8 eV too high. Formation energies were checked only for 8 interstitial 3d metals in Si, and were 0.43 eV (16%) from measured ones on average, and mostly too low.", "formation_energies": "They are VASP's, all lowered by 0.01 eV, which is our DFT code's difference from it on single points at a charge of −1, each with its own elements. That is because VASP's PAW files here are lighter."}, "values": {"host_band_gap_in_HSE06_eV": 1.09, "stable_charges": [0, -1], "further_charges_may_be_stable": true, "transition_levels": [{"charges": "0/-1", "above_valence_band_eV": 0.12, "below_conduction_band_eV": 0.97}], "formation_energy_with_fermi_level_at_valence_band_top_eV": {"0": 3.92, "-1": 4.04, "-2": 5.57}, "formation_energy_with_fermi_level_in_mid_gap_eV": 3.49, "growth_for_these_energies": {"favours_the_defect": "most", "chemical_potentials_from_elements_at_0_K_eV": {"V": -1.39, "Ge": 0.0}, "in_equilibrium_with": ["the phases into which the crystal would decompose, in its place", "elemental Ge", "elemental Si", "solid VSi₂ from the Materials Project"]}, "unpaired_electrons": {"0": null, "-1": 2}}, "bader_charges": {"method": "Bader's partition of r²SCAN's density in our DFT code, on VASP's structures and spins, in units of e. They are usually much smaller than formal charges.", "by_the_cell's_charge": {"0": {"guest": 0.93, "atom_that_it_replaces": -0.34, "nearest_neighbours": [{"element": "Si", "count": 4, "mean_charge": 0.03, "in_the_perfect_crystal": 0.34}]}, "−1": {"guest": 0.94, "atom_that_it_replaces": -0.34, "nearest_neighbours": [{"element": "Si", "count": 4, "mean_charge": 0.07, "in_the_perfect_crystal": 0.34}]}}}, "second_code": {"method": "Our DFT code repeated the stable states in r²SCAN as single points on VASP's structures and spins, with its own PAW files and its own energies of the elements. It then searched each for a lower electronic state, with the spin free and the atoms held. The structures, the band edges, any change in a larger supercell and any hydrogen-like estimate are taken from the first calculation, so those aren't checked.", "levels_above_valence_band": {"(0/−1)": {"VASP_eV": 0.12, "dft_eV": 0.12, "difference_as_percent_of_the_gap": -0.5}}, "formation_energy_from_the_elements_in_mid_gap": {"VASP_eV": 2.11, "dft_eV": 2.1, "difference_as_percent": -0.6}, "search_by_charge": {"0": "It found no state more than 0.05 eV lower.", "−1": "It found no state more than 0.05 eV lower."}}}, "HSE06": {"method": {"name": "HSE06 supercell at one k-point, with the atoms relaxed from where r²SCAN left them after a search in PBEsol, and corrected for its size, with r²SCAN's changes of energy in a larger supercell of 128 atoms", "program": "Our DFT code, after the semilocal runs in VASP 6.6.1, with our own scripts for the search, the relaxations and the size correction", "known_error": "As it's run here, against 45 measured levels of 3d metals on a site (19 in Si or Ge), this method was 0.18 eV off on average, or 16% of the gap (101% at worst), where guessing mid-gap is 24% off. Any that it didn't find in the gap (7) count as at its edge. That missed our pass mark, since it often mistook the change from one guest to another. As it's run here, 30 levels of 3d metals were 0.18 eV from measured ones on average, or 21% of their mean depth. Any that it didn't find in the gap (5) count as at its edge. The tests of the method as it's run here weren't blind: the calculation, and our rules for which values count, were refined after results on those cases had been seen, though nothing was fitted to them."}, "values": {"host_band_gap_eV": 1.09, "stable_charges": null, "transition_levels": [{"charges": "+1/-1", "above_valence_band_eV": null, "below_conduction_band_eV": null}]}}, "DD-RSH-CAM": {"method": {"name": "DD-RSH-CAM supercell at one k-point, with the atoms relaxed from where r²SCAN left them after a search in PBEsol, and also from where the other hybrid did, and corrected for its size, with r²SCAN's changes of energy in a larger supercell of 128 atoms", "program": "Our DFT code, after the semilocal runs in VASP 6.6.1, with our own scripts for the search, the relaxations and the size correction", "known_error": "As it's run here, against 42 measured levels of 3d metals on a site (19 in Si or Ge), this method was 0.23 eV off on average, or 19% of the gap (89% at worst), where guessing mid-gap is 24% off. Any that it didn't find in the gap (7) count as at its edge. That missed our pass mark, since it often mistook the change from one guest to another. It gave no value for 3 more. As it's run here, 27 levels of 3d metals were 0.44 eV from measured ones on average, or 51% of their mean depth. We count that as a miss. Any that it didn't find in the gap (7) count as at its edge. It gave no value for 3 more, which may be the harder ones. The tests of the method as it's run here weren't blind: the calculation, and our rules for which values count, were refined after results on those cases had been seen, though nothing was fitted to them."}, "values": {"host_band_gap_eV": 1.01, "stable_charges": [0, -1], "transition_levels": [{"charges": "0/-1", "above_valence_band_eV": 0.24, "below_conduction_band_eV": 0.77, "doubt": "Its hole may be widely spread, which in so small a cell makes it too deep"}]}}}, "formation_energy_from_the_elements_in_mid_gap": {"about": "The guest comes from its element at 0 K, and any atom that it replaces returns to its own, so no compound limits their chemical potentials. The Fermi level is in the middle of HSE06's gap, and each method has its own lowest charge there. The elements have r²SCAN's structures and magnetic orders in each method, but for weak moments and moves worth under 0.05 eV, and any change that r²SCAN found in a larger supercell is added in each. Unless it's noted otherwise, the r²SCAN and rev-vdW-DF2 values are VASP's, shifted by our DFT code's difference from it on single points in r²SCAN. The HSE06 value comes from the same code and supercells as its levels, with no dispersion forces. The rev-vdW-DF2 value comes from single points in VASP on r²SCAN's structures and spins, at each charge within 0.5 eV of the lowest in r²SCAN. HSE06's and rev-vdW-DF2's formation energies haven't been checked against measurements.", "r²SCAN": {"program": "VASP, shifted towards our DFT code", "charge": -1, "energy_eV": 2.1}, "HSE06": {"no_value": "It isn't settled in this method."}, "rev-vdW-DF2": {"program": "VASP, shifted towards our DFT code", "charge": -1, "energy_eV": 2.38}, "agreement": {"on_the_sign": "they agree", "spread_eV": 0.28, "spread_as_percent_of_the_mean_size": 12}}, "explaining_quantities": {"about": "These are for the first supercell, and the charges that came out stable, except those whose energy is only an estimate. Each functional relaxes from the last one's structure, and stops once it's predicted to gain under 8 meV more (16 in r²SCAN, after its first step), so distances may be a few hundredths of an Å off its own minimum, or still the last one's. One k-point can split bonds that should be equal, by as much as 6% for a soft centre in a narrow gap, and so a splitting of that size doesn't show a real distortion. A guest's move off its site may be false too. Orbitals are Kohn–Sham ones at the supercell's one k-point, which misses the band edges, and count from that functional's own valence-band top with no correction for the cell's charge, so they aren't transition levels. The nearest atoms needn't all be bonded.", "host_band_edges_on_r²SCAN's_structure_with_the_mean_potentials_aligned": {"r²SCAN": {"valence_band_top_eV": 0.0, "conduction_band_bottom_eV": 0.78}, "HSE06": {"valence_band_top_eV": -0.21, "conduction_band_bottom_eV": 0.89}}, "host_static_permittivity_in_r²SCAN_principal_values": [13.0, 13.0, 13.0], "r²SCAN": {"moments_and_shares": "within VASP's atomic spheres", "nearest_atoms_of_the_replaced_atom_Å": {"Si": [2.4, 2.4, 2.41, 2.4]}, "by_charge": {"0": {"is_settled": false, "nearest_atoms_Å": {"Si": [2.41, 2.42, 2.44, 2.46]}, "guest_off_its_site_Å": 0.21, "largest_move_of_a_host_atom_Å": 0.14, "the_cell's_moment_μB": 1, "moment_on_the_guest_μB": 1.17, "highest_filled_orbital": {"eV": -0.24, "percent_on_the_guest": 17}, "lowest_empty_orbital": {"eV": 0.11, "percent_on_the_guest": 83}}, "-1": {"nearest_atoms_Å": {"Si": [2.41, 2.41, 2.43, 2.44]}, "largest_move_of_a_host_atom_Å": 0.07, "the_cell's_moment_μB": 2, "moment_on_the_guest_μB": 1.82, "highest_filled_orbital": {"eV": -0.07, "percent_on_the_guest": 21}, "lowest_empty_orbital": {"eV": 1.14, "percent_on_the_guest": 53}}}}, "HSE06": {"moments_and_shares": "Hirshfeld's and Voronoi's, in our DFT code", "nearest_atoms_of_the_replaced_atom_Å": {"Si": [2.4, 2.4, 2.41, 2.4]}, "by_charge": {"+1": {"is_settled": false, "nearest_atoms_Å": {"Si": [2.46, 2.46, 2.46, 2.56]}, "guest_off_its_site_Å": 0.46, "largest_move_of_a_host_atom_Å": 0.28, "the_cell's_moment_μB": 2, "moment_on_the_guest_μB": 1.91, "highest_filled_orbital": {"eV": -0.43, "percent_on_the_guest": 5}, "lowest_empty_orbital": {"eV": 0.23, "percent_on_the_guest": 12}}, "-1": {"is_settled": false, "nearest_atoms_Å": {"Si": [2.41, 2.41, 2.44, 2.45]}, "largest_move_of_a_host_atom_Å": 0.08, "the_cell's_moment_μB": 2, "moment_on_the_guest_μB": 2.04, "highest_filled_orbital": {"eV": -0.15, "percent_on_the_guest": 11}, "lowest_empty_orbital": {"eV": 1.55, "percent_on_the_guest": 24}}}}, "DD-RSH-CAM": {"moments_and_shares": "Hirshfeld's and Voronoi's, in our DFT code", "nearest_atoms_of_the_replaced_atom_Å": {"Si": [2.4, 2.4, 2.41, 2.4]}, "by_charge": {"0": {"nearest_atoms_Å": {"Si": [2.47, 2.48, 2.48, 2.49]}, "guest_off_its_site_Å": 0.3, "largest_move_of_a_host_atom_Å": 0.24, "the_cell's_moment_μB": 3, "moment_on_the_guest_μB": 2.48, "highest_filled_orbital": {"eV": -0.35, "percent_on_the_guest": 7}, "lowest_empty_orbital": {"eV": 0.49, "percent_on_the_guest": 12}}, "-1": {"nearest_atoms_Å": {"Si": [2.42, 2.42, 2.45, 2.46]}, "largest_move_of_a_host_atom_Å": 0.1, "the_cell's_moment_μB": 2, "moment_on_the_guest_μB": 2.17, "highest_filled_orbital": {"eV": -0.07, "percent_on_the_guest": 11}, "lowest_empty_orbital": {"eV": 1.48, "percent_on_the_guest": 9}}}}}, "structure": {"host": {"relaxed_in": "r²SCAN", "relaxed_by": "our DFT code", "cell": {"a": 5.547}, "sites": [["Ge", "4a", 0, 0, 0], ["Si", "4c", 0.25, 0.25, 0.25]], "starting_structure": "a calculated one from the Materials Project"}, "defect_in_r²SCAN": {"supercell_vectors_Å": [[-8.32, 0.0, 8.32], [0.0, 8.32, 8.32], [-8.32, 8.32, 0.0]], "the_16_nearest_atoms_from_the_guest_by_charge_Å": {"0, not settled": [["Si", 1.42, -1.26, -1.48], ["Si", -1.5, -1.25, 1.43], ["Si", 1.26, 1.65, 1.28], ["Si", -1.33, 1.61, -1.3], ["Ge", 2.77, -2.61, -0.02], ["Ge", -0.05, -2.61, 2.78], ["Ge", 2.69, 0.23, 2.72], ["Ge", -0.05, -2.61, -2.82], ["Ge", -2.84, -2.6, -0.03], ["Ge", -2.78, 0.23, -2.75], ["Ge", 2.75, 0.22, -2.81], ["Ge", -2.83, 0.22, 2.77], ["Ge", 2.73, 2.99, -0.05], ["Ge", -0.07, 2.99, 2.75], ["Ge", -0.02, 2.98, -2.78], ["Ge", -2.8, 2.98, 0.01]], "-1": [["Si", 1.41, -1.31, -1.44], ["Si", -1.45, -1.31, 1.41], ["Si", 1.35, 1.51, 1.35], ["Si", -1.37, 1.49, -1.37], ["Ge", -0.03, -2.68, 2.77], ["Ge", 2.78, -2.68, -0.03], ["Ge", -0.01, -2.68, -2.81], ["Ge", -2.81, -2.68, -0.01], ["Ge", 2.75, 0.15, 2.75], ["Ge", -2.78, 0.15, -2.78], ["Ge", -2.8, 0.12, 2.77], ["Ge", 2.76, 0.12, -2.8], ["Ge", -0.01, 2.88, 2.75], ["Ge", 2.75, 2.88, -0.01], ["Ge", -2.78, 2.88, -0.03], ["Ge", -0.03, 2.88, -2.78]]}}}, "notes": {"on all the methods": ["Charges from +1 to −3 were calculated, in a supercell of 54 atoms whose images lie 11.8 Å apart. There, at one mean-value k-point, away from Γ, VASP relaxed 66 defect structures with PBEsol, and then, with r²SCAN, the best at each charge that the defect held. A relaxation stops, often at its first step in the second functional, once it is predicted to gain under 4 meV more in the first or 8 meV in the second (16 after its first step), and that gain is counted. One that runs out of steps may have up to 50 meV left. The size correction (after Kumagai and Oba) uses a static permittivity of 13.0. Of the structures in PBEsol, 32 began from random distortions, at charges of +1, 0, −1 and −2, and five of these came to no usable end. Where PBEsol left other forms near the best there, the lowest few were relaxed in r²SCAN too. Last, four in PBEsol began from the best structure of a nearby charge. That stage found no clearly lower state that is counted. Since the first supercell's size can decide between close structures, two more of them, at charges of +1 and 0, were relaxed in r²SCAN in a larger one too. Of those, one gave no usable energy. No clearly lower state came of that.", "Only the nearest neighbours are listed, so longer bonds may be left out.", "Every value leaves out spin–orbit coupling, which in r²SCAN narrows the host's gap by 0.06 eV (7%).", "The host was relaxed with its symmetry kept. On a coarser k-mesh that both codes took, VASP's gap with the supercell's PAW files differs from our DFT code's in HSE06 by +0.009 eV (+0.9%), and in DD-RSH-CAM by +0.058 eV (+5.8%). The conduction-band bottom is set by our DFT code's gap, so depths below it from VASP's cells would change by as much against VASP's own.", "DD-RSH-CAM's share of exact exchange comes from the electronic permittivity in r²SCAN, and wasn't made self-consistent. Fitted to the screening in the random-phase approximation on r²SCAN's bands, its inverse range is 1.22 Å⁻¹.", "The search can still miss a lower structure. In 91 settled defects of a random sample, twelve further random starting structures at each charge that they held lowered the least energy at some Fermi level by over 0.1 eV in 11, in r²SCAN's first supercell. The median of those falls was 0.4 eV (17% of the gap), and the largest 1.9 eV. Counting unstable charges too, 27 of 424 states fell by over 0.1 eV. This record's values include no such further random structures.", "These energies rest on one k-point, even in the larger supercell. ", "To scale any error here, 0.1 eV is 9.1% of this crystal's gap in HSE06. The tests and other runs of ours that the methods' notes cite mostly used earlier builds of the programs."], "on r²SCAN": ["Aligned by the mean electrostatic potential, HSE06's valence-band top lies 0.21 eV below r²SCAN's, and its conduction-band bottom 0.11 eV above r²SCAN's, whose gap is 0.78 eV with the supercell's settings. Unless it is said below, a deep level stays put while those edges move, so its depth changes by that edge's shift.", "With r²SCAN, VASP also relaxed the states that are stable or nearly so in a larger supercell, of 128 atoms whose images lie 15.7 Å apart, and corrected them likewise. That changed their energies by −0.20 eV at +1, +0.06 eV at 0 and 0.00 eV at −1. Relaxations with four k-points were also run there, but one of them didn't finish, moved the far atoms too or let a carrier into a band, so these energies are the one k-point's. The results include those changes, while the structures are the first cell's. Any other charge takes the change of the nearest one that was repeated. Counting from the valence-band top, the first cell alone gave (0/−1) at 0.18 eV.", "No positive state was found to be stable in the gap (though the crossing (+1/0) lies only 0.03 eV inside the valence band).", "At a charge of 0, with one unpaired electron and 83% of the atoms' spin on one V, it has 4 Si at 2.41 to 2.46 Å, where Ge had 4 Si at 2.40 Å. At a charge of −1, with two unpaired electrons and 88% of the atoms' spin on one V, it has 4 Si at 2.41 to 2.44 Å, where Ge had 4 Si at 2.40 Å.", "These energies put the crystal 14 meV per atom above its competing phases of other formulas, which is within the functional's error, so it is taken as level with them, which narrows the chemical potentials' range or fixes them.", "Where V has a partly filled d or f shell, its levels are less sure, since r²SCAN misplaces such a shell. The spin isn't settled, since in the first supercell, with three unpaired electrons the charge of 0 lies only about 0.07 eV higher than with one. At a charge of +1 the defect misses being stable only because an empty level with a wide orbital is taken to move with the valence-band top. If that level is really the defect's own, the defect may turn positive in the gap after all.", "These numbers aren't settled, and are only for information. With the Fermi level at the valence-band top, the formation energy came out at 3.94 eV at a charge of +1.", "The chemical potentials rest on energies at 0 K in r²SCAN, by our DFT code, of the elements, the host and any competing phases, each relaxed within its symmetry and searched for lower magnetic states in small cells. Those phases were picked from lists of known and predicted crystals by earlier calculations and learned potentials' estimates, so one may have been missed. Unmeasured cells that seem to be only the host with a little of the guest weren't counted."], "on HSE06": ["Our DFT code then relaxed the perfect cell and six of the defect's structures in HSE06, on the same lattice. The perfect cell's atoms hardly moved. The valence-band top is the perfect cell's highest level, moved by HSE06's step from its k-point to the true top, and the gap of 1.1 eV is HSE06's by our DFT code.", "At each structure's end our DFT code searched for a lower electronic state, with the net spin free. The atoms were held in that search, so it can miss a state that is lower only once they have moved. At a charge of 0 it found a state 0.07 eV lower, with a net moment of 3.0 μB, which isn't counted, since a carrier is in a band or a wide orbital there, which gains too much by exchange with itself in so small a cell.", "With r²SCAN, VASP also relaxed the states that are stable or nearly so in a larger supercell, of 128 atoms whose images lie 15.7 Å apart, and corrected them likewise. That changed their energies by −0.20 eV at +1, +0.06 eV at 0 and 0.00 eV at −1. Relaxations with four k-points were also run there, but one of them didn't finish, moved the far atoms too or let a carrier into a band, so these energies are the one k-point's. HSE06 wasn't run in that cell, and its energies at those charges are given the same changes. Any other charge takes the change of the nearest one that was repeated.", "As the Fermi level rises through the gap, the defect's charge seems to go from +1 to −1. (+1/−1) isn't settled: at a charge of 0, a further hole may well be held like the one before it, but this method can't show by how much. The charge of +1 may not be stable at all, since the state at a charge of 0 may lie lower.", "Counting from the valence-band top, the study from r²SCAN's energies, in the same gap, has (0/−1) at 0.12 eV.", "At a charge of +1, with two unpaired electrons and 79% of the atoms' spin on one V, it has 4 Si at 2.46 to 2.56 Å, where Ge had 4 Si at 2.40 Å, and lies 0.5 Å off the site. At a charge of −1, with two unpaired electrons and 93% of the atoms' spin on one V, it has 4 Si at 2.41 to 2.45 Å, where Ge had 4 Si at 2.40 Å.", "The defect's own relaxation in HSE06 gained 0.02 eV at +1, 0.01 eV at 0, 0.00 eV at −1 and 0.01 eV at −2. At a charge of +1 a carrier has a wide orbital, which in so small a cell gains up to 0.11 eV too much by exchange with itself, so it may be bound that much less.", "Where V has a partly filled d or f shell, its levels are less sure, since its starting structures and spins come from semilocal functionals, and a hybrid too can misplace such a shell.", "These further numbers aren't settled. Another state at a charge of 0 isn't counted, since a carrier has a wide orbital, which in so small a cell gains too much by exchange with itself. If it is counted, then by HSE06's own states, at +1, 0, −1 and −2, (0/−1) lies 0.15 eV above the valence-band top. The energy of so spread a hole depends on the cell. At its one k-point, the perfect crystal's highest filled level lies 0.26 eV below the valence-band top, and the hole gains up to 0.11 eV by exchange with itself."], "on DD-RSH-CAM": ["Our DFT code then relaxed the perfect cell and seven of the defect's structures in DD-RSH-CAM, on the same lattice. The perfect cell's atoms hardly moved. The valence-band top is the perfect cell's highest level, moved by DD-RSH-CAM's step from its k-point to the true top, and the gap of 1.0 eV is DD-RSH-CAM's by our DFT code. DD-RSH-CAM's share of exact exchange falls from 100% at short range to 8% at long range, which is the inverse of the crystal's electronic permittivity, and is half way between at 0.4 Å.", "A carrier is widely spread in the hybrid. In so small a cell such a hole's exchange with itself and the size correction tend to make its level too deep, and it may really be shallow.", "At each structure's end our DFT code searched for a lower electronic state, with the net spin free. The atoms were held in that search, so it can miss a state that is lower only once they have moved. At a charge of 0 the state that counts is that search's, with three unpaired electrons, and lies 0.38 eV below the state with one unpaired electron from which the search began, which is part of its gain on relaxing.", "At a charge of 0 the defect was also relaxed from the structure and spin that it has in HSE06, which gave no clearly lower state that it holds tightly.", "With r²SCAN, VASP also relaxed the states that are stable or nearly so in a larger supercell, of 128 atoms whose images lie 15.7 Å apart, and corrected them likewise. That changed their energies by −0.20 eV at +1, +0.06 eV at 0 and 0.00 eV at −1. Relaxations with four k-points were also run there, but one of them didn't finish, moved the far atoms too or let a carrier into a band, so these energies are the one k-point's. DD-RSH-CAM wasn't run in that cell, and its energies at those charges are given the same changes. Any other charge takes the change of the nearest one that was repeated.", "As the Fermi level rises through the gap, the defect's charge goes from 0 to −1. (0/−1) lies 0.24 eV above the valence-band top and 0.77 eV below the conduction-band bottom. No positive state was found to be stable in the gap (though the crossing (+1/0) lies only 0.04 eV inside the valence band).", "Counting from the valence-band top, the study from r²SCAN's energies, in HSE06's gap of 1.1 eV, has (0/−1) at 0.12 eV. That puts (0/−1) 0.97 eV below HSE06's conduction-band bottom.", "At a charge of 0, with three unpaired electrons and 83% of the atoms' spin on one V, it has 4 Si at 2.48 Å, where Ge had 4 Si at 2.40 Å, and lies 0.3 Å off the site. At a charge of −1, with two unpaired electrons and 91% of the atoms' spin on one V, it has 4 Si at 2.42 to 2.46 Å, where Ge had 4 Si at 2.40 Å.", "The defect's own relaxation in DD-RSH-CAM gained 0.06 eV at +1, 0.41 eV at 0, 0.01 eV at −1 and 0.03 eV at −2. At a charge of 0 a carrier has a wide orbital, which in so small a cell gains up to 0.14 eV too much by exchange with itself, so it may be bound that much less.", "The following capture's numbers are only for information, and aren't settled, since a carrier has a wide orbital, which so small a cell confines. At a charge of 0 the defect can capture an electron from the conduction-band bottom, which frees 0.77 eV. The atoms then move, by 2.0 amu^½ Å in mass-weighted distance, and give 0.15 eV to phonons, so the emission peaks at 0.62 eV. By the forces that set off that motion, the phonons' mean energy is 34 meV, and so the Huang–Rhys factor is 4.4. That makes the band 0.17 eV wide at half its height in the cold, and 0.22 eV at 300 K. The two states' parabolas cross 0.64 eV up, which is the classical barrier to capture without light. Any error in DD-RSH-CAM's gap passes into these energies.", "Where V has a partly filled d or f shell, its levels are less sure, since its starting structures and spins come from semilocal functionals, and a hybrid too can misplace such a shell."]}, "run_times": ["HSE06 single point, with a search for lower states, in our DFT code (54 atoms): 10 s on one H200.", "HSE06 relaxation, with a search for lower states, in our DFT code, 6 runs (54 atoms): 16 to 29 s each on one H200.", "HSE06 band edges of the host in our DFT code (2 atoms): 5 s on 16 vCPUs (AMD EPYC).", "HSE06 relaxation, with a search for lower states, in our DFT code (54 atoms): 1,327 s on 8 vCPUs (AMD EPYC).", "DD-RSH-CAM single point, with a search for lower states, in our DFT code, 2 runs (54 atoms): 24 to 26 s each on one H200.", "DD-RSH-CAM relaxation, with a search for lower states, in our DFT code, 6 runs (54 atoms): 18 to 88 s each on one H200.", "DD-RSH-CAM band edges of the host in our DFT code (2 atoms): 8 s on 16 vCPUs (AMD EPYC).", "DD-RSH-CAM relaxation, with a search for lower states, in our DFT code, 2 runs (54 atoms): 893 to 1,575 s each on 8 vCPUs (AMD EPYC, Intel Xeon).", "HSE06 single point of a reference in our DFT code, 2 runs (1 to 2 atoms): 14 to 18 s each on 8 vCPUs (AMD EPYC).", "r²SCAN single point, with a search for lower states, in our DFT code, 3 runs (54 atoms): 26 to 314 s each on 8 vCPUs (AMD EPYC, Intel Xeon).", "r²SCAN single point of a reference in our DFT code, 2 runs (1 to 2 atoms): 3 to 4 s each on 8 vCPUs (AMD EPYC)."]}